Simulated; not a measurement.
{"step": "CCCCC* → CCC* + C2*", "face": "Mo₃Si(110)", "about": "Part of a survey of atoms and small clusters of C, B, Si and P, some with N or O, which a precursor or co-reactant might leave in the thermal atomic layer deposition of Mo3Si on itself. The slab was cut from the crystal at rev-vdW-DF2's lattice (a = 4.891 Å), and is 6.7 Å thick, with its lowest 44% of atoms held and Si outermost. In rev-vdW-DF2 it had the lowest surface energy of 15 endings of 5 low-index faces that aren't polar, each in its smallest cell, at chemical potentials midway between those of the film's equilibria with its two neighbouring solids. In rev-vdW-DF2's tests of this slab with Cl, CO and an adatom, a finer k-mesh than the energies' moved an energy of adsorption by up to 0.008 eV (0.5%), a wider cell (where the site was the same) by 0.005 eV (0.3%), and more held layers by 0.05 eV (3.1%), where the percentages are of those energies' mean size.", "method": "Plane-wave PAW DFT in our DFT code. rev-vdW-DF2 made the structures and vibrations, from starts that learned potentials proposed, and r²SCAN+rVV10, optB88-vdW and RPBE are single points on those structures. optB88-vdW is close kin to rev-vdW-DF2, so their agreement shows little, and RPBE has no dispersion, so it binds large fragments too weakly. A star marks what is adsorbed. Each fragment is alone in its cell on a clean face, where a film that grows is crowded and rough. Energies are electronic, with no zero-point energy unless they say so. The slab is Mo48Si24, with its lowest 32 atoms held, in a cell of 1.35 nm² by 22.5 Å, with a dipole correction. Its k-mesh is 2×2 shifted for structures and 3×3 shifted for energies, which are extrapolated from a Gaussian smearing of 0.2 eV. Each energy had a search for lower electronic states. rev-vdW-DF2's also tested for a magnet, and the other methods have spin only where it found one. Wavenumbers are with the slab held still, so by the reduced mass the stretch of a bond to one of its atoms is too low, by up to about half where that atom is much the lighter. Reactants and products are each at their lowest found, and apart, from runs that aren't among those timed here. Atoms count as bonded within 1.22 times the sum of their covalent radii plus 0.1 Å, and hollows of different stacking aren't told apart.", "search": "The learned potential PET-MAD began 18 scans and 40 guesses with the bonds half made, and refined the lowest, which it also tried at 24 other places. Another learned potential climbed from 32 copies of the lowest tops. A second search began from a low pose of CCCCC* that DFT had relaxed, and DFT also tried pulling that apart. DFT tried 4 of the lowest paths, and a lower one may exist. Moves between sites and conformers are taken to be faster than the step. One calculator jumped between all these structures, which is the likely cause of any warning on its trajectory's energy.", "known_errors": ["Against 15 barriers of small molecules on Ru, Rh, Ir and NiAl, derived from measurements (three are those of functionals that match molecular beams, one of them RPBE), the mean absolute error was 0.41 eV (46% of the mean size) in rev-vdW-DF2, 0.50 (55%) in r²SCAN+rVV10, 0.35 (39%) in optB88-vdW and 0.16 (18%) in RPBE. On average rev-vdW-DF2 put the 7 from the gas 0.56 eV (77%) too low, the 5 splittings on the surface 0.29 eV (31%) too low and the 3 recombinations 0.28 eV (22%) too high. In rev-vdW-DF2, 29 differences between them of over 0.2 eV (0.87 on average) were 58% off, and 86% had the right sign. So rev-vdW-DF2 missed our pass mark (0.2 eV and 25%, with differences under 50% off and 85% right in sign). RPBE met it. Trends between faces are barely tested. No measured case had a halogen, a precursor or a large ligand, or was on Mo or a silicide.", "No measured case had B, Si, P, a bare cluster or a C–C scission, and the error in an energy of formation grows with each atom.", "A random 162 steps were searched again on PET-MAD alone, about three times as hard and from another seed. In rev-vdW-DF2 its top was over 0.1 eV lower (about 14% of a typical barrier) in 24, and that much higher in 11. Only 10 of the lower ones were converged saddles that lead to the products, and those were at most 0.5 eV lower.", "As a test of the program alone, VASP made r²SCAN+rVV10 single points on the same structures for 1099 steps of smaller fragments without spin. Its barriers differed from our DFT code's by a mean 0.004 eV (0.6% of their mean size), and by at most 0.03."], "outcome": "The top is a saddle that was converged on DFT's forces, with a negative curvature along its mode. DFT relaxations from its two sides gave the structures before and after it. Those could stop at 0.05 eV/Å, so either may be a shelf and no true minimum.", "top_above_the_reactants_eV": {"rev-vdW-DF2": 1.5, "r²SCAN+rVV10": 1.6, "optB88-vdW": 1.45, "RPBE": 1.51, "range": "0.15 eV, 10% of their mean size (0.15 eV without RPBE)"}, "reaction_energy_eV": {"rev-vdW-DF2": 0.59, "r²SCAN+rVV10": 0.58, "optB88-vdW": 0.46, "RPBE": 0.54, "range": "0.13 eV, 24% of their mean size (0.13 eV without RPBE)", "signs": "agree"}, "rates": {"about": "By transition-state theory, at kT/h over the highest in free energy of the top and the two sides, with no tunnelling, diffusion or count of equivalent paths. Where two fragments meet, a constant is per site, and is to be multiplied by both coverages. The adsorbate's atoms vibrate harmonically on a rigid slab, with imaginary modes and those under 50 cm⁻¹ raised to that, which understates the entropy of what is loosely bound.", "°C": [200, 300, 400], "forward": {"rev-vdW-DF2_zero_point_change_to_the_top_eV": -0.08, "rev-vdW-DF2_prefactor_over_the_top_at_300_°C_per_s": "1.4e+13", "log10_rate_constant_per_s": {"rev-vdW-DF2": [-2.1, 0.6, 2.6], "r²SCAN+rVV10": [-3.1, -0.2, 1.8], "optB88-vdW": [-1.5, 1.1, 3.0], "RPBE": [-2.2, 0.5, 2.5], "range": [1.6, 1.3, 1.2], "range_without_RPBE": [1.6, 1.3, 1.2]}}, "backward": {"rev-vdW-DF2_zero_point_change_to_the_top_eV": -0.05, "rev-vdW-DF2_prefactor_over_the_top_at_300_°C_per_s": "6.6e+12", "log10_rate_constant_per_s": {"rev-vdW-DF2": [3.6, 5.2, 6.4], "r²SCAN+rVV10": [2.5, 4.3, 5.6], "optB88-vdW": [2.8, 4.6, 5.8], "RPBE": [2.9, 4.7, 5.9], "range": [1.1, 0.9, 0.8], "range_without_RPBE": [1.1, 0.9, 0.8]}}}, "in_rev-vdW-DF2": {"apart": {"CCCCC*": "C to 2 Mo and 1 Si (×3); C to 1 Mo and 1 Si; C to 3 Mo", "C2*": "C to 2 Mo and 1 Si (×2)", "CCC*": "C to 2 Mo and 1 Si (×2); C to 1 Mo"}, "along_the_path": {"before": {"eV_against_the_top_on_the_structures_mesh": -1.18, "parting_C3–C4_Å": 1.45, "bonded": "C to 2 Mo and 1 Si (×2); C to 1 Mo and 1 Si (×2); C to 2 Mo"}, "top": {"eV_against_the_top_on_the_structures_mesh": 0.0, "parting_C3–C4_Å": 2.2, "bonded": "C to 2 Mo and 1 Si (×3); C to 1 Mo and 1 Si (×2)"}, "after": {"eV_against_the_top_on_the_structures_mesh": -0.81, "parting_C3–C4_Å": 3.39, "bonded": "C to 2 Mo and 1 Si (×4); C to 1 Mo"}}, "at_the_top": {"bonds_to_the_slab_Å": {"C1–Si(s)": [1.88], "C1–Mo(s)": [2.07, 2.34], "C2–Si(s)": [2.05], "C2–Mo(s)": [2.28], "C3–Mo(s)": [2.0, 2.4], "C3–Si(s)": [2.25], "C4–Si(s)": [1.85], "C4–Mo(s)": [2.28], "C5–Si(s)": [1.87], "C5–Mo(s)": [2.18, 2.28]}, "own_bonds_Å": {"C1–C2": 1.39, "C2–C3": 1.37, "C4–C5": 1.34}, "bader_charge_e": -4.14, "bader_charges_e": {"C1": -1.06, "C2": -0.57, "C3": -0.6, "C4": -0.89, "C5": -1.03}, "work_function_eV": {"clean": 4.7, "with_it": 4.82}, "d_band_centre_of_the_bonded_atoms_when_clean_eV": -0.33, "largest_move_of_a_slab_atom_Å": 0.44, "wavenumbers_cm-1": "391i 216 272 312 370 420 438 469 479 504 585 604 1102 1394 1416", "structure_Å": "C1 0.00 0.00 0.62; C2 -0.87 -1.06 0.86; C3 -2.20 -1.21 0.59; C4 -3.45 0.59 0.73; C5 -2.57 1.60 0.58; Mo(s) -0.95 -0.72 -1.39; Mo(s) 1.61 0.51 -0.58; Si(s) -0.72 1.71 0.31; Si(s) -0.90 -2.98 0.14; Mo(s) -3.52 -2.08 -0.64; Mo(s) -2.96 0.73 -1.49; Si(s) -5.10 -0.04 0.16; Mo(s) -2.61 3.45 -0.58"}}, "run_times": ["a search for a fragment's poses with the learned potential PET-MAD (77 atoms): 385 s on 16 vCPUs (Intel Xeon).", "a search for a step's saddles with the learned potential PET-MAD, 2 runs (77 atoms): 402 to 662 s each on 16 vCPUs (AMD EPYC, Intel Xeon).", "rev-vdW-DF2 search for a saddle and its ends in our DFT code, with the learned potential PET-MAD choosing the steps, 4 runs (77 atoms): 677 to 1,302 s each on 16 vCPUs (AMD EPYC, Intel Xeon).", "rev-vdW-DF2 relaxation of a slab in our DFT code (72 atoms): 31 s on 16 vCPUs (AMD EPYC).", "rev-vdW-DF2 single point on a slab in our DFT code, with a search for lower electronic states, 3 runs (72 to 77 atoms): 19 to 557 s each on 16 vCPUs (AMD EPYC, Intel Xeon).", "r²SCAN+rVV10 single point on a slab in our DFT code, with a search for lower electronic states, 2 runs (72 to 77 atoms): 95 to 232 s each on 16 vCPUs (AMD EPYC).", "optB88-vdW single point on a slab in our DFT code, with a search for lower electronic states, 2 runs (72 to 77 atoms): 30 to 97 s each on 16 vCPUs (AMD EPYC, Intel Xeon).", "RPBE single point on a slab in our DFT code, with a search for lower electronic states, 2 runs (72 to 77 atoms): 39 to 79 s each on 16 vCPUs (AMD EPYC, Intel Xeon).", "searches for saddles and their ends with a learned potential, and not DFT (77 atoms): 15 s on one shared H100.", "rev-vdW-DF2 force constants of an adsorbate by finite differences in our DFT code (77 atoms): 433 s on 16 vCPUs (AMD EPYC)."]}